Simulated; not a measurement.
{"formula": "LiGdF4", "space_group": "I4_1/a", "property": "the elastic constants, and the bulk, shear and Young's moduli", "method": {"name": "small strains, starting from the crystal as relaxed in r²SCAN", "program": "our DFT code", "run_in": "r²SCAN", "as_run": ["Our DFT code strained the relaxed crystal, in r²SCAN."], "in_general": "The cell is strained slightly along each independent direction, its atoms are relaxed, and the elastic constants are read from the stresses, in the ground state's own method and magnetic order. The moduli are Hill's means for a dense polycrystal at 0 K. They say how a perfect crystal gives at first, and nothing of when it yields or breaks. Our DFT code, VASP or ABINIT gives the forces and stresses, and our own scripts fit the constants to them. Outside our DFT code they also relax the atoms, and they correct VASP's stress for its cutoff."}, "notes": ["Our DFT code strained the relaxed crystal, in r²SCAN."], "values": {"bulk_modulus_in_GPa": 84, "shear_modulus_in_GPa": 32, "Young's_modulus_in_GPa": 84}, "structure": {"origin_choice": 2, "cell": {"a": 5.208, "c": 10.959}, "sites": [["Li", "4a", 0, 0.25, 0.125], ["Gd", "4b", 0, 0.25, 0.625], ["F", "16f", 0.1603, 0.0284, 0.7946]], "relaxed_in": "r²SCAN", "starting_structure": "a calculated one, made by putting other elements into a structure from the Materials Project or the Crystallography Open Database and relaxing it with the learned potential PET-OMat"}, "notes_on_the_results": {"notes": ["Elastic constants in GPa (atoms relaxed under strains of about 1%, x along a and y in the plane of a and b): C₁₁ = 117, C₁₂ = 56.5, C₁₃ = 64.5, C₃₃ = 161, C₄₄ = 38.2, C₆₆ = 24.6, C₁₆ = 12.4.", "A polycrystal, by Hill's mean: bulk modulus 83.7 GPa, shear modulus 31.6 GPa, Young's modulus 84.2 GPa, Poisson's ratio 0.33."]}, "run_times": {"this_calculation": ["Our DFT code, r²SCAN relaxation in a fixed cell for the elastic constants, 5 runs (12 atoms, 128 k-points, spin-polarised): from 8 s (3 steps) to 42 s (5 steps) on 16 vCPUs (AMD EPYC), summing to 2.1 min."]}}